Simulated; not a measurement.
{"formula": "Nb5Pd4Pt", "space_group": "P4/mmm", "property": "orbital make-up of the electronic states", "method": {"name": "r²SCAN, with Löwdin's projections of the states", "program": "our DFT code", "known_error": "In our tests on 61 crystals, our DFT code and VASP agreed within 0.05 eV on a centre and 1 point on a share nine times in ten, but another choice of orbitals often changes a share by 10 to 60% of itself, and typically moves a centre by 0.1 eV, or by 0.3 for an early metal's d and 0.7 for a metal's p."}, "notes": ["Our DFT code projects the states on free atoms' orbitals, made orthogonal by Löwdin's method, and our own script averages over energy, so counts and shares are approximate.", "A shell's centre is the mean energy of the middle 80% of its filled states, over all its element's atoms, and its marks are the means around their 10% and 90% points. Its count includes its share of the bonds, so a formally empty shell has one too.", "Energies are from the Fermi level, and states are counted down to −12 eV, or −17 for Nb 4d. A shell may have gaps between its marks, so its centre is a mean and needn't be a level. Weight in a distant band can pull a mark far out, and the centre too.", "Densities of states are of both spins, and are converged to about 5%, except beside narrow peaks and in dips. Those at the Fermi level are averaged over about 0.1 eV, so beside a steep edge they take in its tail.", "The rest of the states lies in shells that aren't named, such as most elements' outer s, or in no orbital, as between the atoms. Most metals' empty p shells aren't projected on, so their neighbours' counts and shares take in part of that weight.", "These states are calculated without spin–orbit coupling, which would split Pt 5d."], "structure": {"cell": {"a": 2.798, "c": 20.576}, "sites": [["Nb", "1a", 0, 0, 0], ["Nb", "2g", 0, 0, 0.1999], ["Nb", "2g", 0, 0, 0.4001], ["Pd", "2h", 0.5, 0.5, 0.0999], ["Pd", "2h", 0.5, 0.5, 0.3001], ["Pt", "1d", 0.5, 0.5, 0.5]], "relaxed_in": "r²SCAN", "starting_structure": "a calculated one from the Alexandria database"}, "values": {"filled_shells": {"Nb 4d": {"electrons_per_atom": 4.2, "centre_eV": -2.27, "lower_mark_eV": -5.1, "upper_mark_eV": -0.4}, "Pd 4d": {"electrons_per_atom": 9.1, "centre_eV": -3.72, "lower_mark_eV": -5.1, "upper_mark_eV": -1.9}, "Pt 5d": {"electrons_per_atom": 8.8, "centre_eV": -4.23, "lower_mark_eV": -5.9, "upper_mark_eV": -2.0}}, "states_at_the_fermi_level_per_eV_per_atom": 0.71, "mean_states_per_eV_per_atom_in_ranges_from_the_fermi_level": {"−1.5 to 0 eV": 0.91, "−0.3 to 0 eV": 0.81, "0 to 0.3 eV": 0.62, "0 to 1.5 eV": 0.78}, "shares_at_the_fermi_level_percent": {"Nb 4d": 68, "Pd 4d": 17, "Pt 5d": 5, "the rest": 9}, "states_at_the_fermi_level_per_eV_per_atom_of_its_element": {"Nb 4d": 0.97, "Pd 4d": 0.31, "Pt 5d": 0.38}}, "ground_state": {"method": "r²SCAN", "program": "our DFT code", "energy_above_hull_meV_per_atom": 60, "magnetic_order": "none"}, "notes_on_the_results": {"notes": ["Within 1.5 eV of the Fermi level the density of states, per eV and atom and averaged over about 0.1 eV, is highest (1.13) at −1.35 eV. Within 1.5 eV of the Fermi level it is lowest (0.50) at +0.35 eV."]}, "run_times": {"this_property": ["Our DFT code, r²SCAN single point with density of states (10 atoms, 507 k-points, 2,116-point k-mesh for the density of states): 22 s on 16 vCPUs (AMD EPYC)."]}}